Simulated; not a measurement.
{"formula": "ScAlSi", "space_group": "Cmcm", "property": "Bader charges", "method": {"name": "r²SCAN, with Bader's analysis of the density", "program": "our DFT code", "known_error": "In our tests on over 100 crystals, our DFT code's and VASP's mean charges of an element differed by 0.01 e in the median, and by about 0.3 e at most, in perchlorates, where our DFT code's match a calculation with all the electrons."}, "notes": ["A Bader charge is not an oxidation state: in a salt it's usually smaller, and in an alloy it also counts how the atoms share the space.", "Our own script averages the atoms' charges, and gives any maximum of the density on a bond between two like atoms of a non-metal or metalloid to those atoms.", "Electrons between the atoms, as in an electride, count as an atom's unless the density has a maximum there."], "structure": {"cell": {"a": 3.889, "b": 9.689, "c": 5.472}, "sites": [["Sc", "4c", 0, 0.3058, 0.25], ["Al", "4a", 0, 0, 0], ["Si", "4c", 0, 0.6066, 0.25]], "relaxed_in": "r²SCAN", "starting_structure": "a calculated one, made by putting other elements into a structure from the Materials Project or the Crystallography Open Database and relaxing it with the learned potential PET-OMat"}, "values": {"mean_charges_e": {"Sc": 1.48, "Al": 1.01, "Si": -2.5}, "mean_basin_volumes_Å3": {"Sc": 11.5, "Al": 11.9, "Si": 28.1}}, "ground_state": {"method": "r²SCAN", "program": "our DFT code", "energy_above_hull_meV_per_atom": 11, "magnetic_order": "none"}, "run_times": {"this_property": ["Our DFT code, r²SCAN single point with Bader charges (6 atoms, 900 k-points): 17 s on 4 vCPUs (AMD EPYC)."]}}